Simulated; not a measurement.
{"formula": "BaMg2As2", "space_group": "P-3m1", "property": "Seebeck coefficient against doping and temperature", "of": {"carriers": "holes"}, "method": {"name": "Boltzmann equation at a constant relaxation time, on HSE06's bands with spin–orbit coupling, as our own script fitted them to its levels and r²SCAN's", "program": "The DFT code and BoltzTraP2 26.3.1"}, "notes": ["BoltzTraP2 interpolated the bands from 313 k-points that symmetry leaves distinct, and misses further points near the edges by about 2 meV.", "Each mass is that of one parabolic band with as many holes and the same conductivity or Seebeck coefficient.", "The values without an axis are for grains of all orientations side by side.", "While one sign of carrier conducts, the coefficient depends on how the relaxation time changes with energy, and not on its length. The second set of values has scattering in proportion to the density of states, which in doped crystals missed measurements by more, nearly always falling short, and sometimes had the wrong sign.", "Doping only moves the Fermi level in the static crystal's bands, which is crude at 10²¹ per cm³. Phonon drag and polarons are left out, and whether the crystal can be so doped or so heated isn't calculated.", "The remaining notes are on the crystal's structure and ground state.", "The gap in r²SCAN+rVV10 is typically 20 to 30% too narrow, by our tests."], "caution": "Some of these results are doubtful; see the notes after them.", "values": {"net_doping_per_cm3": [1e+18, 1e+19, 1e+20, 1e+21], "seebeck_coefficient_microvolt_per_K": {"300 K": [473, 284, 126, 45], "600 K": [592, 395, 212, 89], "900 K": [664, 467, 277, 130]}, "seebeck_coefficient_with_scattering_by_density_of_states_microvolt_per_K": {"300 K": [363, 186, 72, 11], "600 K": [496, 302, 134, 25], "900 K": [566, 370, 185, 47]}, "seebeck_coefficient_by_axis_microvolt_per_K": {"a": {"300 K": [467, 280, 125, 44], "600 K": [589, 393, 210, 89], "900 K": [663, 466, 276, 130]}, "c": {"300 K": [489, 295, 128, 45], "600 K": [598, 401, 215, 90], "900 K": [668, 470, 280, 130]}}, "conductivity_over_relaxation_time_1e18_per_ohm_m_s": {"300 K": [0.047, 0.46, 4.5, 36], "600 K": [0.043, 0.43, 4.2, 35], "900 K": [0.04, 0.4, 3.9, 33]}, "conductivity_over_relaxation_time_by_axis_1e18_per_ohm_m_s": {"a": {"300 K": [0.052, 0.51, 4.8, 38], "600 K": [0.046, 0.46, 4.5, 37], "900 K": [0.042, 0.42, 4.1, 35]}, "c": {"300 K": [0.038, 0.38, 3.9, 33], "600 K": [0.037, 0.37, 3.7, 32], "900 K": [0.035, 0.35, 3.4, 30]}}, "undoped_seebeck_coefficient_microvolt_per_K": {"900 K": -270}, "undoped_seebeck_coefficient_with_scattering_by_density_of_states_microvolt_per_K": {"900 K": -154}, "undoped_seebeck_coefficient_by_axis_microvolt_per_K": {"a": {"900 K": -405}, "c": {"900 K": 449}}, "undoped_conductivity_over_relaxation_time_1e18_per_ohm_m_s": {"900 K": 0.00065}, "undoped_conductivity_over_relaxation_time_by_axis_1e18_per_ohm_m_s": {"a": {"900 K": 0.00082}, "c": {"900 K": 0.00031}}, "undoped_carriers_of_each_sign_per_cm3": {"900 K": 6200000000000000.0}, "fermi_level_below_the_valence_band_top_eV": {"300 K": [-0.06, 0.0, 0.09, 0.31], "600 K": [-0.2, -0.08, 0.06, 0.29], "900 K": [-0.37, -0.19, 0.0, 0.26]}, "conductivity_mass_in_electron_masses": {"300 K": [0.6, 0.61, 0.63, 0.78], "600 K": [0.65, 0.65, 0.67, 0.8], "900 K": [0.71, 0.71, 0.73, 0.84]}, "seebeck_mass_in_electron_masses": {"300 K": [0.85, 0.9, 1.0, 1.5], "600 K": [1.1, 1.1, 1.1, 1.6], "900 K": [1.3, 1.3, 1.3, 1.7]}, "highest_power_factor_over_relaxation_time_1e10_W_per_m_K2_s": {"300 K": 7.2, "600 K": 28, "900 K": 56}, "doping_at_that_power_factor_per_cm3": {"300 K": 1e+20, "600 K": 1e+21, "900 K": 1e+21}, "seebeck_coefficient_at_that_power_factor_microvolt_per_K": {"300 K": 111, "600 K": 89, "900 K": 130}, "with_a_coefficient_of_at_least_100_microvolt_per_K": {"highest_power_factor_over_relaxation_time_1e10_W_per_m_K2_s": {"600 K": 27}, "doping_at_that_power_factor_per_cm3": {"600 K": 7e+20}, "seebeck_coefficient_at_that_power_factor_microvolt_per_K": {"600 K": 101}}, "gap_of_these_bands_eV": 1.57}, "structure": {"cell": {"a": 4.47, "c": 7.724}, "sites": [["Ba", "1a", 0, 0, 0], ["Mg", "2d", "1/3", "2/3", 0.3772], ["As", "2d", "1/3", "2/3", 0.7265]], "relaxed_in": "r²SCAN+rVV10", "starting_structure": "a calculated one from the Materials Project"}, "ground_state": {"method": "r²SCAN+rVV10", "program": "dft", "energy_above_hull_meV_per_atom": 0, "magnetic_order": "none"}, "notes_on_the_results": {"notes": ["The bands are r²SCAN's, corrected by a fit to HSE06's own levels at 43 k-points. Near the edges the fit misses a point that is left out of it by about 2 meV, on average.", "The bands have a gap of 1.57 eV, against a gap of 1.35 eV in r²SCAN with spin–orbit coupling.", "Within 0.3 eV of their top, the valence bands have maxima at Γ (one valley) and at Γ (one valley, 0.04 eV lower).", "The undoped values hang on the gap, and the coefficient above all on the assumption that electrons and holes have the same relaxation time. At 900 K they hold only for a perfect crystal, since a real one's defects can outnumber so few carriers. At 300 and 600 K the gap is too wide for the sums to give them.", "The highest power factor is sought among the dopings of 10¹⁷ to 10²¹ per cm³ that give the coefficient the carriers' own sign, and leave the Fermi level within 0.5 eV of the gap. At 600 and 900 K it is still rising at one of those limits. At 600 K its coefficient is under 100 μV/K in size, so the carriers' own conduction of heat would leave a poor thermoelectric."], "on_the_method": {"known_error": "In our only tests with gaps over 1 eV in r²SCAN, on three oxides and TiCoSb, whose gaps reach 2.2 eV, it fell short of all 14 measured coefficients, typically by a third."}}, "run_times": {"this_property": ["r²SCAN single point, 2 runs (5 atoms): 5 s (75 k-points) and 10 s (375 k-points) on 4 vCPUs (AMD EPYC).", "r²SCAN single point with band energies, 3 runs (5 atoms, 75 k-points): from 6 s (bands at 12 k-points) to 11 s (bands at 68 k-points) on 4 vCPUs (AMD EPYC), summing to 26 s.", "r²SCAN+SOC single point with band energies, 2 runs (5 atoms, 75 k-points): 10 s (bands at 12 k-points) and 18 s (bands at 44 k-points) on 4 vCPUs (AMD EPYC).", "r²SCAN+SOC single point with band energies, 2 runs (5 atoms, 75 k-points): 16 s (bands at 147 k-points) and 17 s (bands at 162 k-points) on 16 vCPUs (AMD EPYC).", "Gaussian-process model of a hybrid's correction to the bands, 3 runs: 1 to 2 s each on 4 vCPUs (Intel Xeon), summing to 5 s.", "HSE06+SOC single point with band energies, 2 runs (5 atoms, 75 k-points, light settings): 66 s (bands at 18 k-points) and 80 s (bands at 13 k-points) on 16 vCPUs (AMD EPYC).", "BoltzTraP2, band interpolation and Boltzmann transport (5 atoms, 7 bands, 313 irreducible k-points): 6 s on 4 vCPUs (Intel Xeon).", "BoltzTraP2, band interpolation and search for valleys (5 atoms, 7 bands, 313 irreducible k-points): 4 s on 4 vCPUs (Intel Xeon).", "Together these used 53 vCPU-minutes."]}}